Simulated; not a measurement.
{"series": "CH3CH(CH3)OH* → CH3CH(CH3)O* + H* on Ru(0001)", "what_changes": "the layer that covers the face", "about": "These values are gathered from the members' own records, and the series may have further members that aren't given here. A pair of members is compared in the methods that have both. The methods disagree on it if two put it in opposite orders, each by more than any stated margin, and it's otherwise too close to tell if one is within that margin. Signs are counted likewise. A percentage is null where the mean size is within the margin. Agreement between methods doesn't show that they're right.", "quantities": [{"quantity": "the top above the free molecule, in eV", "methods_and_checks": ["Plane-wave PAW DFT. rev-vdW-DF2 made the structures and vibrations, from starts that learned potentials proposed, and r²SCAN+rVV10, optB88-vdW and RPBE are single points on those structures. optB88-vdW is close kin to rev-vdW-DF2, so their agreement shows little. RPBE has no dispersion, so it binds large fragments too weakly, to the slab and to each other. A star marks what is adsorbed. Energies are electronic, with no zero-point energy unless they say so. PET-MAD ran with D3 dispersion. A covered cell keeps its whole layer, and no barrier to getting through that is counted. Against 15 barriers of small molecules on Ru, Rh, Ir and NiAl, derived from measurements (three are those of functionals that match molecular beams, one of them RPBE), the mean absolute error was 0.41 eV (46% of the mean size) in rev-vdW-DF2, 0.50 (55%) in r²SCAN+rVV10, 0.35 (39%) in optB88-vdW and 0.16 (18%) in RPBE. On average rev-vdW-DF2 put the 7 from the gas 0.56 eV (77%) too low, the 5 splittings on the surface 0.29 eV (31%) too low and the 3 recombinations 0.28 eV (22%) too high. In rev-vdW-DF2, 29 differences between them of over 0.2 eV (0.87 on average) were 58% off, and 86% had the right sign. So rev-vdW-DF2 missed our pass mark (0.2 eV and 25%, with differences under 50% off and 85% right in sign). RPBE met it. Trends between faces are barely tested. No measured case had a halogen, a precursor or a large ligand, or was on Mo or a silicide. That check is of clean faces. Among spectators only two values were checked, water's binding among O on Ru and CO's barrier to burning among O on Rh (with 0.44 of a layer, against the measured 0.5), and the mean absolute error was 0.18 eV (20% of the mean size) in rev-vdW-DF2, 0.33 (37%) in r²SCAN+rVV10, 0.18 (21%) in optB88-vdW and 0.27 (30%) in RPBE. These are too few for a pass."], "members": [{"member": "none", "rev-vdW-DF2": -0.22, "r²SCAN+rVV10": -0.36, "optB88-vdW": -0.22, "RPBE": 0.84}, {"member": "cymene*, 1 in the cell, or 0.6 a nm² (cymene is p-cymene, C10H14)", "note": "Its own record lists doubts.", "rev-vdW-DF2": -0.2, "r²SCAN+rVV10": -0.33, "optB88-vdW": -0.24, "RPBE": 0.91}, {"member": "PhEt*, 2 in the cell, or 1.3 a nm² (PhEt is ethylbenzene, C8H10)", "note": "Its own record lists doubts.", "rev-vdW-DF2": -0.21, "r²SCAN+rVV10": -0.35, "optB88-vdW": -0.26, "RPBE": 0.9}, {"member": "cod*, 2 in the cell, or 1.3 a nm² (cod is 1,5-cyclooctadiene, C8H12)", "note": "Its own record lists doubts.", "rev-vdW-DF2": -0.24, "r²SCAN+rVV10": -0.33, "optB88-vdW": -0.22, "RPBE": 0.87}, {"member": "dmbd*, 2 in the cell, or 1.3 a nm² (dmbd is 2,3-dimethylbutadiene, C6H10)", "note": "Its own record lists doubts.", "rev-vdW-DF2": -0.25, "r²SCAN+rVV10": -0.39, "optB88-vdW": -0.37, "RPBE": 0.82}, {"member": "dmpd*, 2 in the cell, or 1.3 a nm² (dmpd is 2,4-dimethylpentadienyl, C7H11)", "note": "Its own record lists doubts.", "rev-vdW-DF2": -0.19, "r²SCAN+rVV10": -0.33, "optB88-vdW": -0.23, "RPBE": 0.89}, {"member": "hfac*, 2 in the cell, or 1.3 a nm² (hfac is hexafluoroacetylacetonate, C5HO2F6)", "note": "Its own record lists doubts.", "rev-vdW-DF2": -0.35, "r²SCAN+rVV10": -0.48, "optB88-vdW": -0.42, "RPBE": 0.91}, {"member": "(Cp)*, 3 in the cell, or 1.9 a nm² (Cp is cyclopentadienyl, C5H5)", "note": "Its own record lists doubts.", "rev-vdW-DF2": -0.15, "r²SCAN+rVV10": -0.26, "optB88-vdW": -0.21, "RPBE": 0.97}, {"member": "(EtCp)*, 3 in the cell, or 1.9 a nm² (EtCp is ethylcyclopentadienyl, C7H9)", "note": "Its own record lists doubts.", "rev-vdW-DF2": -0.29, "r²SCAN+rVV10": -0.41, "optB88-vdW": -0.4, "RPBE": 0.97}, {"member": "(MeCp)*, 3 in the cell, or 1.9 a nm² (MeCp is methylcyclopentadienyl, C6H7)", "note": "Its own record lists doubts.", "rev-vdW-DF2": -0.2, "r²SCAN+rVV10": -0.32, "optB88-vdW": -0.28, "RPBE": 0.93}, {"member": "chd*, 3 in the cell, or 1.9 a nm² (chd is 1,3-cyclohexadiene, C6H8)", "note": "Its own record lists doubts.", "rev-vdW-DF2": -0.29, "r²SCAN+rVV10": -0.43, "optB88-vdW": -0.34, "RPBE": 0.97}, {"member": "CH2CHCHCH2*, 2 in the cell, or 2.0 a nm²", "note": "Its own record lists doubts.", "rev-vdW-DF2": -0.19, "r²SCAN+rVV10": -0.27, "optB88-vdW": -0.27, "RPBE": 0.98}, {"member": "acac*, 4 in the cell, or 2.5 a nm² (acac is acetylacetonate, C5H7O2)", "note": "Its own record lists doubts.", "rev-vdW-DF2": 0.04, "r²SCAN+rVV10": -0.08, "optB88-vdW": -0.22, "RPBE": 1.28}, {"member": "CH2CHCH2*, 3 in the cell, or 2.9 a nm²", "note": "Its own record lists doubts.", "rev-vdW-DF2": -0.22, "r²SCAN+rVV10": -0.36, "optB88-vdW": -0.28, "RPBE": 1.18}, {"member": "PF3*, 3 in the cell, or 2.9 a nm²", "note": "Its own record lists doubts.", "rev-vdW-DF2": -0.3, "r²SCAN+rVV10": -0.41, "optB88-vdW": -0.38, "RPBE": 0.96}, {"member": "tmm*, 3 in the cell, or 2.9 a nm² (tmm is trimethylenemethane, C4H6)", "rev-vdW-DF2": 0.6, "r²SCAN+rVV10": 0.44, "optB88-vdW": 0.61, "RPBE": 2.37}, {"member": "Me-amd*, 5 in the cell, or 3.1 a nm² (Me-amd is N,N'-dimethylacetamidinate, C4H9N2)", "rev-vdW-DF2": 0.34, "r²SCAN+rVV10": 0.13, "optB88-vdW": 0.26, "RPBE": 2.36}, {"member": "C2H5*, 5 in the cell, or 4.9 a nm²", "note": "Its own record lists doubts. ", "rev-vdW-DF2": 0.03, "r²SCAN+rVV10": -0.12, "optB88-vdW": -0.04, "RPBE": 1.52}, {"member": "CH3*, 6 in the cell, or 5.9 a nm²", "note": "Its own record lists doubts.", "rev-vdW-DF2": -0.06, "r²SCAN+rVV10": -0.13, "optB88-vdW": -0.23, "RPBE": 1.07}, {"member": "Cl*, 6 in the cell, or 5.9 a nm²", "note": "Its own record lists doubts.", "rev-vdW-DF2": 0.0, "r²SCAN+rVV10": -0.08, "optB88-vdW": -0.1, "RPBE": 1.18}, {"member": "CO*, 10 in the cell, or 9.8 a nm²", "note": "Its own record lists doubts.", "rev-vdW-DF2": -0.03, "r²SCAN+rVV10": -0.22, "optB88-vdW": -0.1, "RPBE": 1.8}, {"member": "O*, 10 in the cell, or 9.8 a nm²", "note": "Its own record lists doubts.", "rev-vdW-DF2": 0.05, "r²SCAN+rVV10": -0.01, "optB88-vdW": 0.02, "RPBE": 1.12}, {"member": "F*, 12 in the cell, or 11.8 a nm²", "rev-vdW-DF2": 0.55, "r²SCAN+rVV10": 0.57, "optB88-vdW": 0.5, "RPBE": 1.78}], "agreement": {"margin": 0.05, "all methods but RPBE": {"on_each_member's_sign": {"agree": 18, "disagree": 0, "too_close_to_tell": 5}, "on_each_pair's_order": {"agree": 165, "disagree": 3, "too_close_to_tell": 85}}, "all methods": {"on_each_member's_sign": {"agree": 3, "disagree": 19, "too_close_to_tell": 1}, "on_each_pair's_order": {"agree": 130, "disagree": 35, "too_close_to_tell": 88}}, "r²SCAN+rVV10 against rev-vdW-DF2": {"on_each_member's_sign": {"agree": 18, "disagree": 0, "too_close_to_tell": 5}, "on_each_pair's_order": {"agree": 187, "disagree": 0, "too_close_to_tell": 66}, "mean_difference": -0.12, "mean_absolute_difference_as_percent_of_the_mean_size": 55.8, "mean_absolute_difference_in_changes_between_members_as_percent_of_their_mean_size": 18.9}, "optB88-vdW against rev-vdW-DF2": {"on_each_member's_sign": {"agree": 18, "disagree": 0, "too_close_to_tell": 5}, "on_each_pair's_order": {"agree": 174, "disagree": 1, "too_close_to_tell": 78}, "mean_difference": -0.0713, "mean_absolute_difference_as_percent_of_the_mean_size": 34.0, "mean_absolute_difference_in_changes_between_members_as_percent_of_their_mean_size": 22.9}, "RPBE against rev-vdW-DF2": {"on_each_member's_sign": {"agree": 3, "disagree": 15, "too_close_to_tell": 5}, "on_each_pair's_order": {"agree": 157, "disagree": 21, "too_close_to_tell": 75}, "mean_difference": 1.28, "mean_absolute_difference_as_percent_of_the_mean_size": 587.2, "mean_absolute_difference_in_changes_between_members_as_percent_of_their_mean_size": 97.7}}}]}